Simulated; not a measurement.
{"formula": "Y2ZnS4", "space_group": "Pnma", "property": "point defect", "of": {"defect": "Mg on Y's site", "site": ["Y", "4a", 0, 0, 0]}, "method": {"name": "r²SCAN supercell at one k-point, searched from several starting structures in PBEsol, corrected for its size, and set against HSE06's band edges", "program": "VASP 6.6.1, with our DFT code for the band edges and the permittivity, and pydefect 0.10.1 for the correction", "known_error": "Twenty-four acceptors' levels were 0.26 eV from measured ones on average, and mostly too deep, and localised holes were up to 0.8 eV too deep; formation energies were 0.5 eV off for Schottky and Frenkel pairs, nearly all in halides, and a like calculation of neutral oxygen vacancies was 0.8 eV off."}, "notes": ["This Mg has no valence electron left to give once the defect's charge is −1, so at +3 the further holes are on the host's atoms. Only the nearest neighbours are listed, so longer bonds may be left out. HSE06 often makes so wide a gap too narrow, by a few tenths of an eV or, in the widest, by over 2 eV, so levels may lie further from one edge or both than is given, and one just inside the true gap may be missed. The edges' error also passes into the formation energies of charged states, and of those with a shallow or localised carrier.", "The remaining notes are on the crystal's structure and ground state.", "The gap in r²SCAN is typically 20 to 30% too narrow, by our tests."], "caution": "The crystal's structure or ground state is in some doubt; see the notes after the results.", "values": {"host_band_gap_eV": 3.38, "stable_charges": [3, 0, -1], "transition_levels": [{"charges": "+3/0", "above_valence_band_eV": 0.33, "below_conduction_band_eV": 3.06}, {"charges": "0/-1", "above_valence_band_eV": 0.47, "below_conduction_band_eV": 2.91, "kind": "hole localised at the defect"}], "formation_energy_with_fermi_level_at_valence_band_top_eV": {"+3": 0.4, "+2": 1.02, "+1": 1.62, "0": 1.38, "-1": 1.85}, "formation_energy_with_fermi_level_in_mid_gap_eV": 0.16, "growth_for_these_energies": {"favours_the_defect": "most", "chemical_potentials_from_elements_at_0_K_eV": {"Mg": -3.35, "Y": -6.02}, "in_equilibrium_with": ["the phases into which the crystal would decompose, in its place", "elemental S", "solid Y₂S₃ (structure by analogy)", "solid MgS from the Materials Project"]}, "unpaired_electrons": {"+3": 0, "0": 1, "-1": 0}, "capture_of_a_carrier": {"charge_before": 0, "captures": "electron", "zero_phonon_line_eV": 2.91, "relaxation_energy_eV": 0.72, "mean_phonon_energy_meV": 23, "huang_rhys_factor": 31.4, "classical_barrier_to_nonradiative_capture_eV": 1.67, "emission_peak_if_radiative_eV": 2.19, "emission_width_at_300_K_eV": 0.47}}, "structure": {"cell": {"a": 13.518, "b": 7.892, "c": 6.306}, "sites": [["Y", "4a", 0, 0, 0], ["Y", "4c", 0.2336, 0.25, 0.4947], ["Zn", "4c", 0.4081, 0.25, 0.912], ["S", "4c", 0.0687, 0.25, 0.7414], ["S", "4c", 0.4096, 0.25, 0.2738], ["S", "8d", 0.1679, 0.5158, 0.2463]], "relaxed_in": "r²SCAN", "starting_structure": "a calculated one from the Materials Project"}, "ground_state": {"method": "r²SCAN", "program": "our DFT code", "energy_above_hull_meV_per_atom": 17, "magnetic_order": "none"}, "notes_on_the_results": {"notes": ["Charges from +3 to −1 were calculated, in a supercell of 56 atoms whose images lie 10.1 Å apart. There, at one mean-value k-point, away from Γ, VASP relaxed 24 defect structures with PBEsol, and then, with r²SCAN, the best at each charge that the defect held. A relaxation stops, often at its first step in the second functional, once it is predicted to gain under 4 meV more in the first or 8 meV in the second, and that gain is counted. One that runs out of steps may have up to 50 meV left. The size correction (after Kumagai and Oba) uses a static permittivity of 11.8 to 14.0 by axis. Of two sites it is on the one that is lowest at a charge of −1, by 0.12 eV in PBEsol. Its other charges were started only there, and on another site its levels may differ.", "Aligned by the mean electrostatic potential, HSE06's valence-band top lies 0.39 eV below r²SCAN's, and its conduction-band bottom 0.21 eV above r²SCAN's, whose gap is 2.78 eV with the supercell's settings. Unless it is said below, a deep level stays put while those edges move, so its depth changes by that edge's shift.", "The level (+3/0) takes more than one electron at once (negative U), and there the charge +2 lies 0.30 eV higher and +1 lies 0.57 eV higher. At the level (0/−1) the hole is localised on a single S (one with 1 Mg, 2 Y and 1 Zn neighbours). Its energy is taken from the orbital that it empties, in the distorted cell with that orbital filled, since r²SCAN would spread it out, and moves with the valence-band top from r²SCAN to HSE06.", "At a charge of −1, it has 6 S at 2.62 to 2.68 Å, where Y had 6 S at 2.72 to 2.75 Å. At a charge of +3, it has 4 S at 2.35 to 2.49 Å, where Y had 6 S at 2.72 to 2.75 Å (of which 2 S are now 3.40 to 3.57 Å away), and lies 1.2 Å off the site, and one S atom has moved 2.4 Å towards the defect's site, and two S have formed a bond of 2.06 Å. At a charge of 0 the defect has the localised hole. 64% of its orbital is on one S, with 6% on another S nearby. The first S's bond to Zn, of 2.34 Å, lengthens by 0.03 Å, its bond to Mg, of 2.68 Å, lengthens by 0.73 Å, and its 2 bonds to Y, of 2.74 Å, lengthen by 0.08 Å. The S moves 0.45 Å relative to those neighbours.", "At a charge of +1 it or the atoms near it can rearrange, but the best such structure that was found misses being stable by 0.57 eV where it comes nearest: it has 4 S at 2.40 to 2.46 Å, where Y had 6 S at 2.72 to 2.75 Å (of which 2 S are now 3.36 to 3.58 Å away), and lies 0.6 Å off the site, and one S atom has moved 2.9 Å off its site, and two S have formed a bond of 2.13 Å.", "These energies put the crystal 17 meV per atom above its competing phases of other formulas, which is within the functional's error, so it is taken as level with them, which narrows the chemical potentials' range or fixes them.", "At a charge of 0 the defect can capture an electron from the conduction-band bottom, which frees 2.91 eV. The atoms then move, by 4.3 amu^½ Å in mass-weighted distance, and give 0.72 eV to phonons, so the emission peaks at 2.19 eV. Of that relaxation, 0.16 eV is the correction for the cell's size, mostly for the ions' polarisation beyond it. The motion and its forces are only those within the cell. By the forces that set off that motion, the phonons' mean energy is 23 meV, and so the Huang–Rhys factor is 31. That makes the band 0.30 eV wide at half its height in the cold, and 0.47 eV at 300 K. The two states' parabolas cross 1.7 eV up, which is the classical barrier to capture without light. Any error in HSE06's gap passes into these energies. Stiff modes rule the phonons' mean energy, so the Huang–Rhys factor is a lower bound. In our tests in GaN, this method's emission peaks were 0.15 to 0.9 eV too low.", "With the Fermi level less than 1.53 eV below the conduction-band bottom its energy is below zero, so it would form until it had pushed the Fermi level back.", "The remaining notes are on the crystal's structure and ground state.", "Learned potentials relaxed some other structures of this formula and put them higher, and DFT didn't calculate them, so one may still be lower."]}, "run_times": {"this_property": ["Our DFT code, r²SCAN single point (28 atoms, 18 k-points): 12 s on 4 vCPUs (AMD EPYC 9R45).", "Our DFT code, HSE06 single point (28 atoms, 18 k-points): 1.9 min on 32 vCPUs (AMD EPYC).", "Our DFT code, r²SCAN single point with band energies (28 atoms, 32 k-points, bands at 4 k-points): 35 s on 4 vCPUs (Intel Xeon 6975P-C).", "Our DFT code, r²SCAN DFPT Γ-point phonons, permittivity and Born charges with their ground state (28 atoms, 24 k-points, further k-points of its own for the field's response): 6.5 min on 16 vCPUs (AMD EPYC).", "pydefect, finite-size charge corrections, 32 runs: 2 to 4 s each on 4 vCPUs, summing to 76 s.", "Its runs, timed or not, include those on the perfect crystal, and any on an element, but not those behind its hull of competing phases."]}}